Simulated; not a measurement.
{"formula": "K4MgW3O12", "space_group": "P-1", "property": "band gap", "method": {"name": "HSE06, without phonons or spin–orbit coupling, but for the values that name the coupling", "program": "dft"}, "notes": ["The change that spin–orbit coupling makes to the gap is from HSE06 made self-consistent with it.", "Coordinates of k are in the reciprocal axes of the conventional cell."], "values": {"band_gap_eV": 6.41, "gap_type": "indirect, but nearly direct", "valence_top_at": "zone-boundary point k = (0, 0.5, 0)", "conduction_bottom_at": "Γ", "least_direct_gap_eV": 6.42, "least_direct_gap_at": "Γ", "band_gap_with_spin_orbit_eV": 6.4, "least_direct_gap_with_spin_orbit_eV": 6.42}, "structure": {"cell": {"a": 7.791, "b": 9.92, "c": 9.964, "alpha": 93.2, "beta": 106.26, "gamma": 105.86}, "sites": [["K", "1a", 0, 0, 0], ["K", "1d", 0.5, 0, 0], ["K", "2i", 0.1422, 0.5635, 0.8843], ["K", "2i", 0.2451, 0.5269, 0.4717], ["K", "2i", 0.2817, 0.2401, 0.7774], ["Mg", "2i", 0.3395, 0.1222, 0.4512], ["W", "2i", 0.1162, 0.8516, 0.6088], ["W", "2i", 0.2616, 0.8151, 0.2554], ["W", "2i", 0.3809, 0.3585, 0.1906], ["O", "2i", 0.0543, 0.6973, 0.272], ["O", "2i", 0.1123, 0.1472, 0.4956], ["O", "2i", 0.1045, 0.6739, 0.6296], ["O", "2i", 0.1764, 0.9494, 0.7778], ["O", "2i", 0.2041, 0.4422, 0.1411], ["O", "2i", 0.2571, 0.9954, 0.268], ["O", "2i", 0.2672, 0.7825, 0.0814], ["O", "2i", 0.2965, 0.9237, 0.5294], ["O", "2i", 0.3404, 0.2171, 0.0563], ["O", "2i", 0.387, 0.3017, 0.3603], ["O", "2i", 0.4001, 0.5137, 0.7854], ["O", "2i", 0.4659, 0.7807, 0.3676]], "relaxed_in": "r²SCAN", "starting_structure": "a measured one from the Crystallography Open Database"}, "ground_state": {"method": "r²SCAN", "program": "dft", "energy_above_hull_meV_per_atom": 4, "band_gap_eV": 5.39, "band_gap_with_spin_orbit_eV": 5.38, "magnetic_order": "none"}, "notes_on_the_results": {"on_the_method": {"known_error": "In our tests on 35 oxides of early transition metals to which it gave over 4 eV, HSE06's gap was always wider than the measured one, mostly an edge of absorption, by 1.0 eV on average."}}, "run_times": {"this_property": ["HSE06 single point with band energies, 2 runs (40 atoms): 27 s (8 k-points, bands at 1 k-point) and 47 s (12 k-points, bands at 8 k-points) on 32 vCPUs (AMD EPYC).", "HSE06+SOC single point with band energies (40 atoms, 8 k-points, bands at 1 k-point): 2.4 min on 32 vCPUs (AMD EPYC).", "Together these used 1.9 vCPU-hours."]}}